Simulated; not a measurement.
{"formula": "FeMoN2", "space_group": "P6_3/mmc", "property": "electric field gradients and quadrupole couplings", "method": {"name": "r²SCAN", "program": "dft", "known_error": "In our tests on 74 crystals, none a known magnet or with a U, 83 quadrupole couplings lay typically 10% from the measured ones, but small ones can be far off, and in four salts with nearly degenerate d orbitals Fe's Mössbauer splittings were mostly 1.6 to 3 times too large."}, "notes": ["The gradients are for atoms at rest. Vzz is the tensor's principal value of largest size. A coupling is the size of eQVzz/h, for the isotope's tabulated quadrupole moment Q (Stone, IAEA, INDC(NDS)-0833, 2021).", "The gradients are those of the magnetic state, whose order, uneven filling of the orbitals or slight distortion can give a site a gradient or an asymmetry that the structure's symmetry forbids. Where it makes a site's atoms differ, the largest is given. An NQR line leaves out the hyperfine field of that order, which would split it.", "The remaining notes are on the crystal's structure and ground state.", "r²SCAN can give a metal moments that are too large, or that the real one lacks, and can choose the wrong order."], "caution": "Some of these results are doubtful; see the notes after them.", "values": {"sites": {"Fe": {"Vzz_1e21_V_per_m2": -1.79, "asymmetry": 0.0}, "Mo": {"Vzz_1e21_V_per_m2": -2.94, "asymmetry": 0.0, "isotope": "95Mo", "quadrupole_coupling_size_MHz": 1.56, "highest_NQR_line_MHz": 0.469}, "N": {"Vzz_1e21_V_per_m2": -0.73, "asymmetry": 0.0, "Vzz_axis": "along c", "isotope": "14N", "quadrupole_coupling_size_MHz": 0.36, "highest_NQR_line_MHz": 0.27}}}, "structure": {"cell": {"a": 2.865, "c": 10.928}, "sites": [["Fe", "2a", 0, 0, 0], ["Mo", "2b", 0, 0, 0.25], ["N", "4f", "1/3", "2/3", 0.1303]], "relaxed_in": "r²SCAN", "starting_structure": "a calculated one from the Open Quantum Materials Database"}, "ground_state": {"method": "r²SCAN", "program": "dft", "energy_above_hull_meV_per_atom": 0, "magnetic_order": "antiferromagnetic"}, "notes_on_the_results": {"notes": ["By Löwdin's projections, N's p orbital along the axis of Vzz holds 1.47 electrons, and the two across it 1.40 each on average. These counts move charge from anions to cations, so they compare only between sites with like neighbours, and to about 0.03 electron. In our tests an imbalance of under 0.2 electron followed the gradient poorly.", "At Fe and Mo, a coarser mesh of k-points may change the gradient by up to a quarter, or by 0.04 × 10²¹ V/m² where it is small.", "The remaining notes are on the crystal's structure and ground state.", "The Fe ions lie on a symmetry axis and, by a rough count from the net moment, may have their d level partly filled, and no run started from a Jahn–Teller distortion that alternates from ion to ion. So r²SCAN could have missed a gap that needs such a distortion, or an order of the orbitals or charges."]}, "run_times": {"this_property": ["r²SCAN single point with electric field gradients, 2 runs (8 atoms, spin-polarised): 32 s (2,904 k-points) and 62 s (6,272 k-points) on 16 vCPUs (AMD EPYC).", "r²SCAN single point (8 atoms, 1,445 k-points, spin-polarised): 19 s on 16 vCPUs (AMD EPYC).", "Together these used 30 vCPU-minutes."]}}